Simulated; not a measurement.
{"formula": "Y3Fe2Sn4", "space_group": "P-1", "property": "electric field gradients and quadrupole couplings", "method": {"name": "r²SCAN", "program": "dft", "known_error": "In our tests on 74 crystals, none a known magnet or with a U, 83 quadrupole couplings lay typically 10% from the measured ones, but small ones can be far off, and in four salts with nearly degenerate d orbitals Fe's Mössbauer splittings were mostly 1.6 to 3 times too large."}, "notes": ["The gradients are for atoms at rest. Vzz is the tensor's principal value of largest size. A site's number counts its element's sites in the structure's order.", "Spin–orbit coupling is left out, which can move the gradients at and beside Sn. In our tests it moved some heavy elements' by next to nothing, and Bi's in Bi₂Se₃ by over half.", "The gradients are those of the magnetic state, whose order, uneven filling of the orbitals or slight distortion can give a site a gradient or an asymmetry that the structure's symmetry forbids. Where it makes a site's atoms differ, the largest is given.", "The remaining notes are on the crystal's structure and ground state.", "r²SCAN puts the magnetic metals Cr, Fe and Co too low in energy beside many of their compounds, so one that has been made can seem unstable, most of all where that element is among its competing phases.", "r²SCAN can give a metal moments that are too large, or that the real one lacks, and can choose the wrong order."], "caution": "Some of these results are doubtful; see the notes after them.", "structure": {"cell": {"a": 4.399, "b": 6.209, "c": 8.617, "alpha": 105.56, "beta": 90.43, "gamma": 109.62}, "sites": [["Y", "1a", 0, 0, 0], ["Y", "2i", 0.3657, 0.7456, 0.3079], ["Fe", "2i", 0.3417, 0.5858, 0.601], ["Sn", "2i", 0.0533, 0.161, 0.3846], ["Sn", "2i", 0.3012, 0.5934, 0.9147]], "relaxed_in": "r²SCAN", "starting_structure": "a guess, made by putting other elements into a structure that a learned potential had relaxed, and scaling its cell"}, "values": {"sites": {"Y1": {"Vzz_1e21_V_per_m2": 1.28, "asymmetry": 0.54}, "Y2": {"Vzz_1e21_V_per_m2": -2.25, "asymmetry": 0.55}, "Fe": {"Vzz_1e21_V_per_m2": 3.72, "asymmetry": 0.53, "Vzz_axis": "towards a neighbouring Sn"}, "Sn1": {"Vzz_1e21_V_per_m2": 18.4, "asymmetry": 0.13}, "Sn2": {"Vzz_1e21_V_per_m2": -19.2, "asymmetry": 0.37}}}, "ground_state": {"method": "r²SCAN", "program": "dft", "energy_above_hull_meV_per_atom": 85, "magnetic_order": "antiferromagnetic"}, "notes_on_the_results": {"notes": ["By Löwdin's projections, Fe's d orbitals hold 6.74 electrons, and dxy + dx²−y² − (dxz + dyz)/2 − dz² is +0.15, with z along the axis of Vzz. These counts move charge from anions to cations, so they compare only between sites with like neighbours, and to about 0.03 electron. A positive imbalance makes Vzz more positive, but uneven p orbitals, which aren't counted, often outweigh it.", "At Y1, Y2, Sn1 and Sn2, a coarser mesh of k-points may change the gradient by up to a quarter, or by 0.04 × 10²¹ V/m² where it is small.", "The remaining notes are on the crystal's structure and ground state.", "The crystal's relaxation began in space group C2/m with 9 atoms in the primitive cell, and didn't keep that symmetry.", "Against the structure on which the magnetic orders were first compared, the lowest one's relaxation strains the crystal by up to 2.7% and shifts atoms by up to 0.25 Å."]}, "run_times": {"this_property": ["r²SCAN single point with electric field gradients, 2 runs (18 atoms, spin-polarised): 80 s (240 k-points) and 2.8 min (480 k-points) on 16 vCPUs (AMD EPYC).", "r²SCAN single point (18 atoms, 240 k-points, spin-polarised): 1.9 min on 16 vCPUs (AMD EPYC).", "Together these used 97 vCPU-minutes."]}}